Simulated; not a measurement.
{"formula": "Mg8PtBi2", "space_group": "C2/m", "property": "optical response and colour of a metal", "method": {"name": "r²SCAN", "program": "dft", "known_error": "In our tests on 21 metals, its reflectance near 633 nm missed the measured one by 4 percentage points in the median, but by 19 to 28 in copper, TiN and AuAl₂, and in an earlier test by 38 in VN."}, "notes": ["The spectrum is that of independent particles, without local fields or spin–orbit coupling. The free electrons' damping isn't calculated, but taken as 0.1 eV. The transitions between bands are smeared by 0.1 eV, and their lifetimes, which would smooth peaks and dips, are left out.", "A reflectance is a flat surface's at normal incidence, and the colour is that of its mirror reflection in daylight. They and ε are means over polarisations. The film is free-standing and has that mean ε, and the sunlight is AM1.5G. The sphere is far smaller than the wavelength, and a value for a range is a mean over photon energy. The dip is the lowest clear local minimum from 390 to 750 nm, and its place is only rough.", "The lowest plasmon is taken as the first energy at which ε₁ rises through zero with an ε₂ under 2, or under 5 if that zero is sharp. The strongest peak of energy loss can lie far higher. Over 8 eV ε₁ often grazes zero, so the plasmon can be many eV wide, and another zero could have counted. Its energy hasn't been tested against measurement."], "structure": {"cell": {"a": 20.64, "b": 4.438, "c": 5.886, "beta": 95.88}, "sites": [["Mg", "4i", 0.0709, 0, 0.6487], ["Mg", "4i", 0.1311, 0, 0.1495], ["Mg", "4i", 0.2386, 0, 0.803], ["Mg", "4i", 0.4704, 0, 0.7659], ["Pt", "2a", 0, 0, 0], ["Bi", "4i", 0.3405, 0, 0.4798]], "relaxed_in": "r²SCAN", "starting_structure": "a calculated one from the Alexandria database"}, "values": {"unscreened_plasma_energy_of_free_electrons_eV": 3.71, "least_unscreened_plasma_energy_over_polarisations_eV": 2.73, "polarisation_of_plasmon_and_onset": "in the direction in which the crystal conducts best", "lowest_plasmon_eV": 12.04, "interband_onset_eV": null, "reflectance_percent": {"450 nm": 61, "550 nm": 56, "633 nm": 52, "650 nm": 52}, "permittivity_at_633_nm": {"ε1": 1.5, "ε2": 19}, "dip_in_reflectance": {"wavelength_nm": 630, "reflectance_percent": 52}, "interband_ε2": {"0.5 eV": 43, "0.75 eV": 40, "1 eV": 33, "1.25 eV": 28, "1.5 eV": 24, "2 eV": 19, "3 eV": 13, "5 eV": 3.9}, "colour_CIELAB": {"L*": 80, "a*": -2, "b*": -4, "C*": 5}, "sunlight_absorbed_by_an_opaque_piece_percent": 41, "daylight_through_a_10_nm_film_percent": 21, "width_of_hyperbolic_range_eV": 0.0, "absorption_of_a_small_sphere_in_water_um2_per_um3": {"400 to 700 nm": 14, "700 to 1350 nm": 5.4}, "mean_interband_ε2_from_800_to_2500_nm": 33}, "ground_state": {"method": "r²SCAN", "program": "dft", "energy_above_hull_meV_per_atom": 100, "magnetic_order": "none"}, "notes_on_the_results": {"notes": ["The free electrons' plasma energy is 3.71 eV (4.2 at 35° from c, 4.0 along b and 2.7 at 29° from a). The plasmon is given for light polarised in the direction in which the crystal conducts best. With the transitions between bands, the lowest plasmon lies at 12.04 eV, where that polarisation's ε₁ rises through zero and ε₂, with the free electrons' part, is 0.43.", "For light polarised in the direction in which the crystal conducts best, the ε₂ of the transitions between bands is already over 1 at 0.3 eV, the lowest energy that is looked at, so no onset is given. A clear window, in which it stays under 1 just above the plasmon, is looked for only where the plasmon lies under 5 eV.", "At 633 nm, by axis, ε is −2.1 + 19i at 38° from a, 3.0 + 20i at 32° from c and 3.5 + 18i along b. Depending on the polarisation, the reflectance runs from 50 to 55%, a contrast of 5 points.", "The absorption of a small sphere of it in water has no strong, clear peak between 0.5 and 5 eV, but rises to 129 μm² per μm³ by 5 eV. The sphere's plasmon needs ε₁ near −3.5 and a small ε₂.", "From 0.46 eV to 1.49 eV, ε₁ is negative for one polarisation and positive for another, and that is the widest of several such stretches. But to count as hyperbolic it has to be larger in size than ε₂ in both, and no such range is 0.05 eV wide. Within that stretch it comes nearest at 1.20 eV, where ε is −10 + 27i at 36° from a and 11 + 29i at 30° from c."]}, "run_times": {"this_property": ["r²SCAN single point with independent-particle optics (11 atoms, 240 k-points, 120-point k-mesh for the optics, 145 bands, k·p interpolation between the k-points): 42 s on 16 vCPUs (AMD EPYC)."]}}